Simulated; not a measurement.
{"formula": "ZrS2", "space_group": "P6_3/mmc", "property": "refractive index and optical absorption", "method": {"name": "r²SCAN+rVV10 by independent particles, moved to HSE06's gap, without excitons, local fields, phonons or spin–orbit coupling", "program": "dft", "known_error": "In our tests on 54 crystals with direct gaps over 1.2 eV, it missed the refractive index measured below the gap by 3% on average, while Abbe numbers were about a quarter too high, and absorption near the edge was often only half the measured."}, "notes": ["Local fields would lower the index and the absorption most for light polarised perpendicular to its layers. In our tests on four layered semiconductors, that index less the one within the layers was 0.2 to 0.6 too high, so a large birefringence may be half the real one, and a small one many times too small or of the wrong sign.", "The onsets share the error of HSE06's gap. In our tests on 150 semiconductors to which it gave 1 to 4 eV, HSE06 missed the measured gap by 0.3 eV on average, and was up to about 1 eV too narrow in ionic ones.", "Coordinates of k are in the reciprocal axes of the conventional cell.", "The remaining notes are on the crystal's structure and ground state.", "The gap in r²SCAN+rVV10 is typically 20 to 30% too narrow, by our tests."], "caution": "The crystal's structure or ground state is in some doubt; see the notes after the results.", "structure": {"cell": {"a": 3.675, "c": 12.84}, "sites": [["Zr", "2a", 0, 0, 0], ["S", "4f", "1/3", "2/3", 0.1122]], "relaxed_in": "r²SCAN+rVV10", "starting_structure": "a calculated one from the Alexandria database"}, "values": {"refractive_index_at_long_wavelengths": 2.72, "electronic_permittivity": 7.41, "refractive_index_at_589_nm": 3.17, "refractive_index_at_589_nm_by_polarisation": {"across c": 3.31, "along c": 2.88}, "birefringence_at_long_wavelengths": 0.358, "birefringence_at_589_nm": 0.432, "abbe_number": null, "onset_of_direct_absorption_at_1_per_μm_eV": 2.31, "onset_above_band_gap_eV": 0.65, "onset_of_direct_absorption_at_10_per_μm_eV": 2.58, "direct_absorption_at_589_nm_per_μm": 0, "efficiency_of_an_ideal_solar_cell_0.5_μm_thick_by_direct_absorption_percent": 10.7}, "measured": ["Measured on ZrS2 (P-3m1): electronic permittivity 9.23 (in the basal plane, infrared reflectivity).", "Measured on ZrS2 (CdI2 type, P-3m1): electronic permittivity 9.23 (in the basal plane, 298 K, infrared reflectance).", "Measured on ZrS2 (P-3m1): refractive index 1.74 (along c).", "Measured on ZrS2 (P-3m1): refractive index 3.14 (in the basal plane).", "Measured on ZrS2 (P-3m1): refractive index 1.74 (at 589 nm, least principal value).", "Measured on ZrS2 (P-3m1): refractive index 3.14 (at 589 nm, middle principal value)."], "ground_state": {"method": "r²SCAN+rVV10", "program": "dft", "energy_above_hull_meV_per_atom": 26, "magnetic_order": "none"}, "notes_on_the_results": {"notes": ["Every transition is moved up by 0.56 eV, which makes the least direct gap 2.28 eV, as in HSE06. The band gap in HSE06 is 1.66 eV, and without phonons nothing is absorbed between the two.", "The transition across r²SCAN+rVV10's least direct gap, at a point near k = (0.24, 0, 0), is weak: its Kane energy 2|p|²/m is 0.28 eV, as a mean over polarisations (0.00 across c and 0.84 along c). The first transition at that point whose mean Kane energy is 1 eV or more lies 0.94 eV higher.", "Some polarisation reaches 1 per μm at 2.28 eV, and at 2.53 eV all of them do, a spread of 0.25 eV. By axis, it is first reached at 2.53 eV across c and 2.28 eV along c.", "Up to 9 eV, the mean ε₂, smoothed, has peaks of 15 at 3.3 eV and 9.0 at 6.3 eV.", "The mean index rises by 0.8406 from 656 to 486 nm, for an Abbe number of 2.6, which doesn't count, since the crystal absorbs at or near those wavelengths.", "Sunlight (AM1.5G) offers 23.8 mA/cm² above the band gap of 1.66 eV, of which a film 500 nm thick on a mirror, with no reflection at its front, absorbs 8.7 by direct transitions. With only the radiative loss of a perfect absorber with that gap, a film's efficiency would be 10.7%. With so indirect a gap a real film also absorbs with a phonon's help, as silicon does, and could be far more efficient.", "The remaining notes are on the crystal's structure and ground state.", "The crystal lies 26 meV per atom above another structure of this formula, in space group P-3m1."]}, "run_times": {"this_property": ["HSE06 single point with band energies (6 atoms, 192 k-points, bands at 4 k-points): 16 s on 16 vCPUs (AMD EPYC).", "r²SCAN+rVV10 single point with independent-particle optics, 2 runs (6 atoms, 192 k-points): 8 s (1 k-point for the optics, 22 empty bands) and 89 s (38 empty bands) on 4 vCPUs (AMD EPYC).", "Together these used 11 vCPU-minutes."]}}